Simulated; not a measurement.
{"material": "amorphous SiO₂/largely crystalline HfO₂ with an oxide layer of 50% B and 50% Dy", "family": "dipole layers between amorphous silica and largely crystalline hafnia", "design": {"dopant": "B", "codopant": "Dy", "share": 50}, "added_cations_1e14_per_cm2": {"B": 3.63, "Dy": 3.63}, "method": "Learned potentials made this structure. NEP89 quenched the two films, and PET-MAD relaxed them, and then, with every mass set to 25 u, melted the middle of the stack at 5000 K, held it at 3200 K for 4.5 ps, cooled it to 1400 K in 9 ps and then to 100 K, and relaxed it. r²SCAN in our DFT code at 500 eV (PAW, Γ point, dipole correction) then relaxed it for up to 12 steps, towards 0.12 eV/Å. Atoms tagged 0 stayed where the potentials put them, and those tagged 2 moved as one body. The undoped stacks' and crystalline oxides' values were calculated beforehand in our DFT code, with the same PAW files. A threshold shift is the vacuum step of a blank, which is the same stack with a layer of HfO₂, less this stack's. The learned potential is poor for open 4f shells, so it melted Y in place of Dy, and only the DFT relaxation tells the two apart. There Dy is trivalent, with its 4f electrons held in the core, so their levels are left out of the gap.", "check_against_measurements": "This method missed its check: for six elements, differences between mean shifts were 0.32 V off, where 0.25 was allowed and predicting no change gives 0.44. That supports a large change's direction, and not its size. The other quantities are unchecked. No measured shift was compared for B. Measured with Dy alone, in other stacks: about −0.25 V from a 1 nm cap, of which an unknown share reached the interface (Van Elshocht et al., Journal of Vacuum Science and Technology B 27, 209, 2009).", "limits": "There is no silicon channel, gate metal or fixed charge, and the layer was put at the interface by hand. The potentials have no explicit long-range electrostatics. PET-MAD's energies favour large dipoles more than r²SCAN's do, so it probably exaggerates differences between layers. The slab's free faces can set its gap. The melt's height is fixed by an assumed volume for each oxide, which the added thickness mostly repeats.", "note": "This is one small glass. Its step scatters from glass to glass by 0.6 to 1.2 V, depending on the layer, so only the mean of many is a prediction. A state's shares are as our DFT code divides it among the atoms, and another division would give other shares.", "caution": "Some of these results are doubtful; see the notes after them.", "zero_of_the_shifts": "The blank only adds HfO₂ to HfO₂, which should shift nothing, yet its vacuum step lies 0.26 ± 0.05 V from that of the stack with no layer, for an unknown cause. So the zero of these shifts is unsure by about that much, and those from the blank were mostly more negative than the measured ones.", "threshold_shift_of_all_cells_V": {"mean": -0.361, "standard_error": 0.077, "cells": 128, "mean_from_the_stack_with_no_layer": -0.097}, "r2SCAN": {"vacuum_step_hafnia_less_silica_eV": -1.439, "slab_gap_eV": 4.558, "highest_filled_state_shares": {"Si": 0.01, "O": 0.93, "Hf": 0.0, "B": 0.03, "Dy": 0.02}, "lowest_empty_state_shares": {"Si": 0.0, "O": 0.4, "Hf": 0.6, "B": 0.0, "Dy": 0.0}, "threshold_shift_V": -0.866, "largest_force_left_eV_per_angstrom": 0.261, "dopants": {"B": {"effective_coordination_number": 2.97, "oxygen_bond_angstrom": 1.37, "share_of_its_oxygens_on_Si": 0.33, "share_of_its_oxygens_on_Hf": 0.22}, "Dy": {"effective_coordination_number": 5.22, "oxygen_bond_angstrom": 2.259, "share_of_its_oxygens_on_Si": 0.47, "share_of_its_oxygens_on_Hf": 0.65}}, "Si_O_Si_bridges": 43, "oxygens_on_one_Si": 10, "O_O_bonds": 0}, "structure_from_the_learned_potentials": {"cell_angstrom": [10.5, 10.5, 29.0], "elements": "Si O Si Si Si O O Si O O Si O O O O O Si O Si O O O O Si O Si Si O O O O Si O O O Si Si Si O O O Si Si Si Si O Si O O O O O O Si O O Si O O O O O O O O O Si O O Si O O Hf Hf O O O O Hf O Hf O O O O O O O Hf O O O O Hf Hf O O O Hf Hf O O Hf Hf O O O Hf O O O O O O O Hf Hf O Hf O O O O O O O O Hf O Hf O Hf Hf O O Hf O Hf O Hf O Hf Hf O B O O Dy Dy O O O Dy B O B Dy O O O O O B O", "tags": "00010100000110000111010101100011010000111011011010101100001101001110101121222121112211121121222212212221221122112221221111221112121121122122111111111111111111111111", "positions_angstrom": [[4.517, 4.554, 6.31], [3.075, 4.313, 7.003], [4.161, 9.939, 6.327], [7.227, 7.363, 12.265], [8.043, 7.101, 6.392], [4.15, 0.358, 10.369], [4.951, 3.144, 5.653], [3.866, 0.668, 8.808], [1.1, 3.578, 8.67], [8.564, 9.489, 8.758], [5.426, 1.963, 6.67], [9.761, 8.959, 11.164], [0.9, 2.669, 12.915], [9.339, 2.092, 8.398], [1.422, 2.11, 6.562], [8.844, 5.83, 5.796], [1.598, 0.598, 7.143], [5.712, 7.969, 17.903], [3.553, 0.306, 11.888], [7.242, 8.411, 10.982], [9.036, 8.365, 6.454], [4.875, 4.088, 11.306], [6.899, 2.22, 7.236], [9.062, 8.351, 15.43], [2.257, 0.732, 8.621], [4.925, 5.708, 11.172], [8.379, 9.454, 10.395], [7.51, 6.721, 7.89], [4.508, 1.939, 8.024], [8.569, 0.456, 6.501], [1.058, 7.629, 12.602], [9.941, 7.995, 12.467], [5.689, 4.797, 7.416], [3.429, 3.933, 13.504], [2.621, 10.382, 6.107], [6.006, 6.187, 8.189], [9.541, 4.578, 6.511], [8.461, 1.982, 7.016], [3.454, 6.311, 11.725], [5.393, 6.092, 9.677], [8.796, 6.83, 12.329], [9.264, 9.726, 7.291], [3.744, 3.242, 12.072], [2.057, 6.306, 12.626], [1.624, 3.633, 7.117], [1.897, 0.409, 11.817], [1.007, 1.025, 13.014], [5.227, 0.574, 5.855], [6.19, 6.16, 12.04], [0.638, 4.596, 6.252], [2.462, 3.28, 11.054], [5.017, 7.252, 7.468], [9.531, 8.677, 13.893], [3.554, 4.992, 14.743], [9.304, 4.631, 8.145], [4.519, 5.859, 5.318], [5.155, 7.275, 5.841], [0.322, 10.137, 7.336], [7.667, 9.028, 16.006], [3.918, 9.655, 12.947], [6.736, 7.377, 5.458], [1.033, 5.176, 12.09], [4.384, 8.617, 5.42], [4.37, 9.854, 7.966], [6.726, 7.926, 13.703], [10.153, 3.459, 10.653], [0.975, 3.645, 11.604], [8.979, 3.137, 5.995], [2.396, 6.136, 14.238], [10.008, 3.449, 9.03], [4.097, 1.734, 12.499], [8.624, 6.749, 15.524], [3.818, 3.075, 22.161], [2.079, 6.692, 19.5], [9.062, 1.664, 21.676], [3.821, 1.702, 23.636], [2.071, 4.193, 21.859], [3.747, 0.275, 19.485], [0.32, 3.078, 22.157], [7.279, 2.811, 19.995], [5.589, 1.446, 19.482], [9.544, 4.633, 15.004], [5.567, 1.664, 21.675], [3.816, 6.962, 23.606], [2.185, 2.68, 18.087], [0.341, 8.065, 19.955], [9.027, 7.983, 18.143], [2.074, 9.449, 21.847], [5.563, 6.708, 19.534], [4.175, 8.919, 15.899], [7.319, 4.523, 23.68], [0.351, 5.539, 19.864], [3.816, 4.52, 23.682], [0.322, 8.333, 22.128], [5.567, 5.671, 23.245], [9.067, 4.19, 21.865], [0.503, 0.274, 19.526], [3.825, 9.759, 23.666], [9.072, 0.408, 23.253], [0.224, 9.197, 18.219], [5.567, 4.19, 21.869], [0.321, 4.523, 23.674], [7.322, 8.329, 22.132], [3.842, 4.154, 18.281], [0.318, 6.962, 23.599], [5.564, 6.918, 21.653], [3.857, 2.832, 20.006], [9.087, 6.602, 19.576], [5.576, 9.447, 21.85], [2.071, 6.922, 21.649], [2.281, 0.008, 17.076], [5.657, 0.022, 17.888], [7.316, 1.705, 23.637], [0.323, 9.76, 23.666], [0.321, 1.704, 23.626], [9.065, 1.407, 19.516], [3.823, 8.33, 22.129], [7.316, 6.963, 23.608], [7.332, 4.082, 18.246], [3.834, 5.55, 19.773], [9.189, 5.24, 18.034], [7.464, 4.838, 16.193], [9.063, 6.919, 21.65], [7.326, 9.76, 23.671], [7.29, 5.522, 19.692], [5.492, 5.398, 17.849], [8.976, 2.784, 18.093], [2.07, 5.671, 23.238], [2.024, 5.229, 18.043], [7.316, 3.076, 22.162], [0.322, 2.8, 19.995], [7.374, 9.369, 18.293], [9.069, 5.67, 23.24], [4.872, 5.839, 14.841], [7.261, 8.087, 19.99], [5.574, 0.408, 23.254], [2.075, 1.666, 21.674], [0.306, 4.07, 18.366], [9.071, 9.448, 21.848], [2.074, 0.408, 23.251], [9.082, 10.494, 18.006], [2.134, 1.426, 19.638], [3.945, 9.3, 18.005], [3.358, 4.022, 16.052], [9.128, 1.708, 13.487], [8.006, 0.466, 10.86], [0.394, 3.222, 16.269], [5.678, 9.664, 14.265], [6.256, 6.771, 16.029], [5.568, 2.858, 18.024], [8.101, 2.048, 12.69], [7.316, 0.303, 19.774], [2.203, 2.061, 16.014], [9.91, 3.348, 15.328], [1.714, 0.597, 14.418], [7.532, 0.904, 12.083], [2.112, 9.064, 15.283], [10.497, 8.734, 16.152], [2.08, 8.108, 17.956], [9.393, 2.249, 14.721], [9.94, 0.657, 13.055], [6.622, 0.267, 12.802], [8.592, 5.359, 15.621], [3.892, 8.096, 19.851]]}, "structure_after_r2SCAN": {"cell_angstrom": [10.5, 10.5, 29.0], "elements": "Si O Si Si Si O O Si O O Si O O O O O Si O Si O O O O Si O Si Si O O O O Si O O O Si Si Si O O O Si Si Si Si O Si O O O O O O Si O O Si O O O O O O O O O Si O O Si O O Hf Hf O O O O Hf O Hf O O O O O O O Hf O O O O Hf Hf O O O Hf Hf O O Hf Hf O O O Hf O O O O O O O Hf Hf O Hf O O O O O O O O Hf O Hf O Hf Hf O O Hf O Hf O Hf O Hf Hf O B O O Dy Dy O O O Dy B O B Dy O O O O O B O", "tags": "00010100000110000111010101100011010000111011011010101100001101001110101121222121112211121121222212212221221122112221221111221112121121122122111111111111111111111111", "positions_angstrom": [[4.517, 4.554, 6.31], [3.075, 4.313, 7.003], [4.161, 9.939, 6.327], [7.434, 7.602, 12.195], [8.043, 7.101, 6.392], [4.157, 0.412, 10.38], [4.951, 3.144, 5.653], [3.866, 0.668, 8.808], [1.1, 3.578, 8.67], [8.564, 9.489, 8.758], [5.426, 1.963, 6.67], [9.94, 9.22, 10.979], [1.12, 2.946, 12.792], [9.339, 2.092, 8.398], [1.422, 2.11, 6.562], [8.844, 5.83, 5.796], [1.598, 0.598, 7.143], [6.222, 8.415, 17.552], [3.557, 0.479, 11.895], [7.373, 8.669, 10.968], [9.036, 8.365, 6.454], [5.072, 4.248, 11.428], [6.899, 2.22, 7.236], [9.437, 8.855, 15.165], [2.257, 0.732, 8.621], [5.13, 5.857, 11.211], [8.494, 9.679, 10.353], [7.51, 6.721, 7.89], [4.508, 1.939, 8.024], [8.569, 0.456, 6.501], [1.272, 7.883, 12.373], [10.169, 8.273, 12.27], [5.689, 4.797, 7.416], [3.435, 4.108, 13.451], [2.621, 10.382, 6.107], [6.006, 6.187, 8.189], [9.541, 4.578, 6.511], [8.461, 1.982, 7.016], [3.658, 6.506, 11.653], [5.461, 6.132, 9.675], [9.014, 7.108, 12.245], [9.264, 9.726, 7.291], [3.818, 3.44, 12.009], [2.222, 6.549, 12.471], [1.624, 3.633, 7.117], [1.901, 0.575, 11.774], [1.011, 1.312, 12.921], [5.227, 0.574, 5.855], [6.464, 6.356, 11.938], [0.638, 4.596, 6.252], [2.62, 3.543, 10.898], [5.017, 7.252, 7.468], [9.805, 9.109, 13.6], [3.821, 5.34, 14.488], [9.304, 4.631, 8.145], [4.519, 5.859, 5.318], [5.155, 7.275, 5.841], [0.322, 10.137, 7.336], [8.086, 9.665, 15.648], [3.943, 9.933, 13.071], [6.736, 7.377, 5.458], [1.196, 5.425, 11.917], [4.384, 8.617, 5.42], [4.37, 9.854, 7.966], [6.913, 8.235, 13.593], [10.219, 3.594, 10.644], [1.121, 3.882, 11.463], [8.979, 3.137, 5.995], [2.606, 6.436, 14.075], [10.008, 3.449, 9.03], [4.074, 1.928, 12.465], [8.894, 7.298, 15.312], [4.269, 3.56, 21.748], [2.517, 7.179, 19.086], [9.512, 2.149, 21.263], [4.271, 2.187, 23.222], [2.522, 4.678, 21.446], [4.209, 0.759, 19.062], [0.77, 3.563, 21.743], [7.743, 3.282, 19.582], [6.031, 1.908, 19.064], [10.046, 5.286, 14.798], [6.017, 2.149, 21.262], [4.267, 7.447, 23.193], [2.562, 3.121, 17.648], [0.76, 8.519, 19.559], [9.432, 8.437, 17.741], [2.524, 9.934, 21.434], [6.001, 7.164, 19.149], [4.692, 8.96, 15.597], [7.769, 5.008, 23.267], [0.794, 5.998, 19.438], [4.266, 5.005, 23.268], [0.772, 8.818, 21.714], [6.017, 6.156, 22.832], [9.518, 4.675, 21.451], [1.017, 0.745, 19.029], [4.275, 10.244, 23.252], [9.522, 0.893, 22.84], [0.608, 9.624, 17.845], [6.017, 4.675, 21.456], [0.771, 5.008, 23.261], [7.772, 8.814, 21.718], [4.26, 4.61, 17.916], [0.768, 7.447, 23.186], [6.015, 7.402, 21.24], [4.288, 3.306, 19.599], [9.514, 7.048, 19.172], [6.026, 9.932, 21.437], [2.521, 7.407, 21.236], [3.183, 0.5, 16.437], [6.118, 0.484, 17.426], [7.766, 2.19, 23.224], [0.773, 10.245, 23.252], [0.771, 2.189, 23.213], [9.509, 1.9, 19.104], [4.273, 8.815, 21.716], [7.766, 7.448, 23.195], [7.766, 4.538, 17.821], [4.245, 6.032, 19.396], [9.63, 5.704, 17.613], [7.848, 5.292, 15.805], [9.513, 7.404, 21.237], [7.776, 10.244, 23.258], [7.721, 5.98, 19.263], [5.868, 5.855, 17.468], [9.413, 3.246, 17.666], [2.521, 6.156, 22.825], [2.458, 5.73, 17.631], [7.766, 3.561, 21.749], [0.759, 3.274, 19.578], [7.808, 9.838, 17.912], [9.519, 6.155, 22.827], [5.186, 6.089, 14.332], [7.722, 8.549, 19.612], [6.024, 0.893, 22.841], [2.525, 2.151, 21.261], [0.759, 4.533, 17.928], [9.522, 9.932, 21.435], [2.525, 0.893, 22.838], [9.521, 10.961, 17.642], [2.601, 1.916, 19.237], [4.439, 9.741, 17.596], [3.81, 4.452, 15.838], [9.1, 2.23, 13.253], [8.152, 0.717, 10.744], [0.78, 3.577, 15.768], [6.093, 10.085, 14.236], [6.453, 7.138, 15.63], [6.016, 3.318, 17.626], [7.958, 2.344, 12.54], [7.742, 0.784, 19.37], [2.662, 2.499, 15.53], [10.249, 3.915, 14.935], [1.687, 0.898, 14.314], [7.508, 1.183, 11.881], [2.618, 9.428, 14.926], [10.921, 9.186, 15.798], [2.495, 8.664, 17.556], [9.387, 3.06, 14.297], [9.912, 1.151, 12.917], [6.492, 0.541, 12.439], [8.984, 5.912, 15.347], [4.333, 8.57, 19.439]]}, "notes_on_the_results": {"known_limit": "Where our DFT code holds a lanthanide's 4f shell in the core, it uses pslibrary's PAW files with an added f projector. That projector was set by agreement with VASP, so a repeat in VASP isn't wholly independent. "}, "run_times": ["melt and quench of 2 cells with the learned potential PET-MAD, 64 runs (164 atoms): 2,063 to 5,415 s each on 4 vCPUs (AMD EPYC, Intel Xeon).", "r²SCAN relaxation in our DFT code, 128 runs (164 atoms): 121 to 945 s each on 16 vCPUs (AMD EPYC, Intel Xeon).", "HSE06 single point in our DFT code, 4 runs (164 atoms): 488 to 1,310 s each on 16 vCPUs (AMD EPYC, Intel Xeon)."]}